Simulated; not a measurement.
{"material": "amorphous SiO₂/largely crystalline HfO₂ with an oxide layer of 75% Ho and 25% Ce", "family": "dipole layers between amorphous silica and largely crystalline hafnia", "design": {"dopant": "Ho", "codopant": "Ce", "share": 25}, "added_cations_1e14_per_cm2": {"Ce": 1.81, "Ho": 5.44}, "method": "Learned potentials made this structure. NEP89 quenched the two films, and PET-MAD relaxed them, and then, with every mass set to 25 u, melted the middle of the stack at 5000 K, held it at 3200 K for 4.5 ps, cooled it to 1400 K in 9 ps and then to 100 K, and relaxed it. r²SCAN in our DFT code at 500 eV (PAW, Γ point, dipole correction) then relaxed it for up to 12 steps, towards 0.12 eV/Å. Atoms tagged 0 stayed where the potentials put them, and those tagged 2 moved as one body. The undoped stacks' and crystalline oxides' values were calculated beforehand in our DFT code, with the same PAW files. A threshold shift is the vacuum step of a blank, which is the same stack with a layer of HfO₂, less this stack's. The learned potential is poor for open 4f shells, so it melted Y in place of Ho, and only the DFT relaxation tells the two apart. There Ho is trivalent, with its 4f electrons held in the core, so their levels are left out of the gap.", "check_against_measurements": "This method missed its check: for six elements, differences between mean shifts were 0.32 V off, where 0.25 was allowed and predicting no change gives 0.44. That supports a large change's direction, and not its size. The other quantities are unchecked. No measured shift was compared for Ce. No measured shift was compared for Ho.", "limits": "There is no silicon channel, gate metal or fixed charge, and the layer was put at the interface by hand. The potentials have no explicit long-range electrostatics. PET-MAD's energies favour large dipoles more than r²SCAN's do, so it probably exaggerates differences between layers. The slab's free faces can set its gap. The melt's height is fixed by an assumed volume for each oxide, which the added thickness mostly repeats.", "note": "This is one small glass. Its step scatters from glass to glass by 0.6 to 1.2 V, depending on the layer, so only the mean of many is a prediction. A state's shares are as our DFT code divides it among the atoms, and another division would give other shares.", "caution": "Some of these results are doubtful; see the notes after them.", "zero_of_the_shifts": "The blank only adds HfO₂ to HfO₂, which should shift nothing, yet its vacuum step lies 0.26 ± 0.05 V from that of the stack with no layer, for an unknown cause. So the zero of these shifts is unsure by about that much, and those from the blank were mostly more negative than the measured ones.", "threshold_shift_of_all_cells_V": {"mean": -0.411, "standard_error": 0.067, "cells": 126, "mean_from_the_stack_with_no_layer": -0.133}, "r2SCAN": {"vacuum_step_hafnia_less_silica_eV": 0.024, "slab_gap_eV": 0.784, "highest_filled_state_shares": {"O": 0.95, "Si": 0.0, "Hf": 0.04, "Ce": 0.0, "Ho": 0.0}, "lowest_empty_state_shares": {"O": 0.05, "Si": 0.0, "Hf": 0.0, "Ce": 0.95, "Ho": 0.0}, "threshold_shift_V": -1.194, "largest_force_left_eV_per_angstrom": 0.067, "dopants": {"Ce": {"effective_coordination_number": 4.24, "oxygen_bond_angstrom": 2.172, "share_of_its_oxygens_on_Si": 0.22, "share_of_its_oxygens_on_Hf": 0.67}, "Ho": {"effective_coordination_number": 5.65, "oxygen_bond_angstrom": 2.246, "share_of_its_oxygens_on_Si": 0.29, "share_of_its_oxygens_on_Hf": 0.68}}, "Si_O_Si_bridges": 43, "oxygens_on_one_Si": 10, "O_O_bonds": 0}, "structure_from_the_learned_potentials": {"cell_angstrom": [10.5, 10.5, 29.0], "elements": "O O O O O Si Si O O O O O O O Si O O Si O O O Si Si Si Si O O Si O O O Si O Si O O O O O O O Si O O O Si O Si O O Si Si O O Si O Si O O Si Si O O O Si O Si O O Si O Si Hf Hf Hf Hf Hf O O O O Hf O O Hf O Hf Hf Hf O O O O Hf O Hf O O O O O O O O O O O O O O O Hf Hf O Hf O Hf O O O Hf O Hf O O O O Hf O Hf O Hf Hf Hf O O O O O O O O O Hf O O O Ce Ho O O O O Ho Ho O O Ho O Ho O O Ce O Ho", "tags": "111011110011111000011110100010110000011011011000010000010010110001100001212121212122212122111222111222212211211212212212111122111111212212212211111111111111111111111", "positions_angstrom": [[5.155, 8.686, 12.832], [2.357, 8.945, 10.677], [2.497, 4.935, 10.04], [6.349, 4.383, 5.69], [6.899, 8.882, 9.299], [3.828, 7.811, 13.17], [3.45, 5.327, 11.375], [5.134, 5.366, 11.078], [3.03, 7.819, 6.042], [0.044, 4.913, 8.421], [10.405, 0.383, 9.807], [7.132, 2.279, 11.914], [0.934, 0.106, 12.195], [7.515, 4.672, 11.11], [2.333, 9.848, 12.02], [4.617, 9.996, 6.211], [5.6, 1.878, 5.696], [1.66, 4.864, 8.477], [2.139, 3.711, 7.445], [1.261, 8.376, 18.122], [7.376, 7.206, 11.239], [7.815, 3.099, 10.68], [2.514, 9.434, 9.15], [7.954, 4.515, 5.954], [6.617, 5.926, 10.579], [3.749, 8.804, 8.391], [10.024, 2.492, 7.376], [2.183, 3.877, 5.824], [6.808, 2.845, 9.462], [4.959, 3.397, 7.77], [2.656, 8.979, 13.322], [7.28, 4.65, 15.418], [3.728, 3.622, 5.394], [8.817, 10.15, 6.09], [9.662, 0.844, 5.359], [1.021, 2.878, 5.228], [1.15, 9.013, 8.389], [3.48, 0.535, 11.739], [6.445, 6.282, 9.027], [2.187, 6.271, 7.882], [8.221, 5.83, 16.053], [3.058, 1.483, 10.441], [5.723, 0.973, 8.169], [9.387, 8.524, 9.886], [2.8, 0.53, 9.156], [6.803, 7.678, 8.241], [1.872, 5.429, 5.415], [10.202, 9.527, 8.873], [5.679, 7.827, 7.072], [1.636, 2.174, 10.759], [5.149, 3.364, 6.142], [10.038, 2.383, 5.748], [9.385, 9.998, 7.592], [8.171, 4.303, 7.57], [5.798, 0.552, 6.587], [4.337, 2.404, 10.117], [9.48, 3.697, 8.318], [8.848, 3.365, 5.208], [9.762, 2.064, 11.966], [4.233, 8.568, 6.877], [7.9, 8.629, 10.588], [9.201, 3.162, 9.81], [7.244, 10.468, 6.207], [8.555, 5.945, 5.438], [9.135, 7.288, 6.157], [3.506, 4.373, 12.716], [5.423, 2.372, 8.893], [8.223, 7.359, 7.516], [0.26, 7.228, 6.335], [1.817, 6.752, 6.37], [8.934, 8.699, 5.356], [0.317, 1.225, 11.141], [0.908, 1.248, 23.356], [5.132, 4.772, 19.622], [3.502, 2.999, 22.271], [10.392, 8.255, 19.625], [8.751, 6.498, 22.247], [3.776, 3.071, 20.094], [2.386, 4.747, 21.975], [6.299, 2.939, 19.84], [7.631, 4.749, 21.963], [2.577, 2.985, 18.36], [4.873, 3.003, 23.744], [7.315, 9.993, 23.781], [6.167, 1.247, 23.367], [2.945, 9.954, 16.333], [3.503, 6.5, 22.268], [7.751, 3.02, 18.41], [8.749, 9.998, 22.246], [2.06, 2.996, 23.792], [9.033, 9.975, 20.068], [0.942, 6.451, 19.871], [3.816, 6.476, 20.116], [6.168, 4.748, 23.364], [10.117, 2.998, 23.722], [0.912, 4.746, 23.358], [7.653, 1.031, 14.464], [6.321, 6.546, 19.858], [9.154, 4.737, 18.097], [4.912, 1.255, 21.785], [4.913, 8.249, 21.784], [7.316, 6.499, 23.778], [2.058, 6.499, 23.784], [1.303, 1.215, 17.869], [7.632, 8.248, 21.96], [10.16, 1.252, 21.766], [7.571, 3.196, 16.214], [9.004, 3.045, 20.108], [10.16, 8.252, 21.768], [5.183, 2.04, 14.064], [3.816, 4.704, 18.024], [6.169, 8.246, 23.362], [7.734, 6.482, 18.358], [7.316, 3.0, 23.78], [0.912, 8.25, 23.355], [3.788, 1.265, 18.25], [3.501, 10.002, 22.267], [4.872, 10.002, 23.739], [1.118, 4.554, 17.972], [2.057, 9.999, 23.788], [2.491, 9.984, 18.455], [5.652, 4.768, 15.152], [5.172, 1.225, 19.663], [6.254, 9.981, 19.695], [10.118, 6.5, 23.722], [4.872, 6.5, 23.744], [1.081, 2.933, 19.842], [5.178, 8.216, 19.671], [3.848, 8.288, 18.143], [10.424, 5.177, 16.387], [2.821, 2.974, 16.185], [10.421, 4.696, 19.717], [8.749, 2.999, 22.248], [10.396, 1.251, 19.613], [2.384, 1.251, 21.972], [10.16, 4.747, 21.77], [1.032, 10.085, 19.901], [2.387, 8.252, 21.974], [4.91, 4.753, 21.785], [0.051, 0.926, 14.932], [10.116, 10.004, 23.721], [7.631, 1.248, 21.969], [8.942, 6.435, 20.086], [6.224, 1.587, 15.726], [3.247, 6.824, 11.996], [9.062, 8.077, 18.077], [7.763, 4.235, 13.909], [6.249, 0.093, 12.973], [7.837, 9.949, 18.214], [6.579, 4.763, 18.125], [1.689, 6.064, 16.016], [6.437, 1.376, 17.783], [6.409, 8.057, 17.74], [4.719, 8.553, 16.172], [3.358, 4.878, 15.199], [5.829, 10.161, 15.413], [9.027, 1.371, 18.129], [2.414, 6.502, 18.306], [4.03, 7.082, 14.601], [9.235, 2.461, 14.003], [3.758, 9.966, 20.134], [7.751, 9.785, 11.674], [1.847, 1.114, 15.561], [0.059, 3.774, 15.166], [5.8, 3.814, 12.922]]}, "structure_after_r2SCAN": {"cell_angstrom": [10.5, 10.5, 29.0], "elements": "O O O O O Si Si O O O O O O O Si O O Si O O O Si Si Si Si O O Si O O O Si O Si O O O O O O O Si O O O Si O Si O O Si Si O O Si O Si O O Si Si O O O Si O Si O O Si O Si Hf Hf Hf Hf Hf O O O O Hf O O Hf O Hf Hf Hf O O O O Hf O Hf O O O O O O O O O O O O O O O Hf Hf O Hf O Hf O O O Hf O Hf O O O O Hf O Hf O Hf Hf Hf O O O O O O O O O Hf O O O Ce Ho O O O O Ho Ho O O Ho O Ho O O Ce O Ho", "tags": "111011110011111000011110100010110000011011011000010000010010110001100001212121212122212122111222111222212211211212212212111122111111212212212211111111111111111111111", "positions_angstrom": [[5.045, 8.389, 12.572], [2.317, 8.932, 10.639], [2.456, 4.829, 9.962], [6.349, 4.383, 5.69], [6.896, 8.88, 9.297], [3.698, 7.607, 13.018], [3.36, 5.234, 11.293], [5.054, 5.391, 11.037], [3.03, 7.819, 6.042], [0.044, 4.913, 8.421], [10.446, 0.358, 9.831], [7.183, 2.203, 11.868], [0.997, 0.12, 12.253], [7.42, 4.628, 11.054], [2.346, 9.796, 11.993], [4.617, 9.996, 6.211], [5.6, 1.878, 5.696], [1.66, 4.864, 8.477], [2.139, 3.711, 7.445], [0.896, 8.058, 17.802], [7.388, 7.16, 11.196], [7.827, 3.072, 10.662], [2.51, 9.445, 9.128], [7.954, 4.515, 5.954], [6.563, 5.913, 10.554], [3.749, 8.804, 8.391], [10.024, 2.492, 7.376], [2.183, 3.877, 5.824], [6.848, 2.798, 9.419], [4.959, 3.397, 7.77], [2.637, 8.873, 13.256], [6.992, 4.41, 15.225], [3.728, 3.622, 5.394], [8.817, 10.15, 6.09], [9.662, 0.844, 5.359], [1.021, 2.878, 5.228], [1.15, 9.013, 8.389], [3.52, 0.443, 11.675], [6.407, 6.282, 9.001], [2.187, 6.271, 7.882], [7.902, 5.604, 15.85], [3.082, 1.458, 10.427], [5.723, 0.973, 8.169], [9.381, 8.523, 9.878], [2.819, 0.538, 9.12], [6.803, 7.678, 8.241], [1.872, 5.429, 5.415], [10.202, 9.527, 8.873], [5.679, 7.827, 7.072], [1.673, 2.144, 10.776], [5.149, 3.364, 6.142], [10.038, 2.383, 5.748], [9.385, 9.998, 7.592], [8.171, 4.303, 7.57], [5.798, 0.552, 6.587], [4.38, 2.378, 10.14], [9.48, 3.697, 8.318], [8.848, 3.365, 5.208], [9.782, 2.036, 11.957], [4.233, 8.568, 6.877], [7.895, 8.603, 10.59], [9.221, 3.176, 9.814], [7.244, 10.468, 6.207], [8.555, 5.945, 5.438], [9.135, 7.288, 6.157], [3.399, 4.229, 12.564], [5.443, 2.373, 8.887], [8.223, 7.359, 7.516], [0.26, 7.228, 6.335], [1.817, 6.752, 6.37], [8.934, 8.699, 5.356], [0.35, 1.208, 11.166], [0.55, 0.936, 23.018], [4.784, 4.48, 19.272], [3.145, 2.686, 21.933], [10.031, 7.945, 19.297], [8.393, 6.186, 21.909], [3.428, 2.792, 19.721], [2.028, 4.435, 21.637], [5.953, 2.641, 19.523], [7.273, 4.437, 21.625], [2.245, 2.664, 18.015], [4.515, 2.69, 23.406], [6.958, 9.68, 23.443], [5.81, 0.934, 23.029], [2.507, 9.649, 16.054], [3.146, 6.188, 21.93], [7.427, 2.721, 18.125], [8.391, 9.686, 21.908], [1.702, 2.684, 23.454], [8.675, 9.671, 19.732], [0.602, 6.139, 19.532], [3.463, 6.149, 19.756], [5.81, 4.436, 23.026], [9.76, 2.686, 23.384], [0.554, 4.433, 23.02], [7.238, 0.712, 14.384], [5.967, 6.262, 19.497], [8.837, 4.412, 17.786], [4.555, 0.942, 21.447], [4.555, 7.936, 21.446], [6.959, 6.186, 23.44], [1.7, 6.186, 23.446], [0.943, 0.931, 17.542], [7.274, 7.935, 21.622], [9.802, 0.939, 21.428], [7.256, 2.909, 15.925], [8.67, 2.736, 19.784], [9.803, 7.94, 21.43], [4.996, 1.892, 13.671], [3.494, 4.416, 17.593], [5.811, 7.933, 23.024], [7.403, 6.206, 18.029], [6.958, 2.687, 23.442], [0.554, 7.937, 23.017], [3.451, 0.945, 17.909], [3.143, 9.689, 21.929], [4.514, 9.689, 23.401], [0.818, 4.254, 17.656], [1.699, 9.686, 23.45], [2.119, 9.677, 18.142], [5.376, 4.465, 14.915], [4.821, 0.922, 19.346], [5.906, 9.685, 19.374], [9.761, 6.187, 23.384], [4.514, 6.188, 23.406], [0.749, 2.616, 19.507], [4.825, 7.929, 19.348], [3.473, 7.99, 17.835], [10.128, 4.859, 16.095], [2.571, 2.6, 15.822], [10.1, 4.381, 19.401], [8.391, 2.687, 21.91], [10.043, 0.946, 19.292], [2.027, 0.938, 21.634], [9.802, 4.434, 21.432], [0.67, 9.782, 19.577], [2.029, 7.94, 21.636], [4.553, 4.441, 21.447], [-0.481, 0.55, 14.729], [9.758, 9.692, 23.383], [7.274, 0.935, 21.631], [8.598, 6.128, 19.741], [5.742, 1.421, 15.503], [2.994, 6.7, 11.86], [8.696, 7.803, 17.762], [7.552, 4.096, 13.73], [5.958, -0.095, 12.82], [7.488, 9.661, 17.916], [6.249, 4.46, 17.794], [1.381, 5.734, 15.689], [6.08, 1.073, 17.479], [6.047, 7.827, 17.39], [4.348, 8.368, 15.925], [3.118, 4.562, 15.067], [5.18, 10.07, 14.991], [8.667, 1.065, 17.813], [2.069, 6.211, 17.99], [3.847, 6.834, 14.424], [8.809, 2.169, 13.855], [3.406, 9.664, 19.8], [7.698, 9.733, 11.691], [1.346, 0.784, 15.262], [-0.264, 3.363, 14.989], [5.649, 3.697, 12.713]]}, "notes_on_the_results": {"known_limit": "Where our DFT code holds a lanthanide's 4f shell in the core, it uses pslibrary's PAW files with an added f projector. That projector was set by agreement with VASP, so a repeat in VASP isn't wholly independent. "}, "run_times": ["melt and quench of 2 cells with the learned potential PET-MAD, 64 runs (165 atoms): 2,097 to 5,542 s each on 4 vCPUs (AMD EPYC, Intel Xeon).", "r²SCAN relaxation in our DFT code, 128 runs (165 atoms): 341 to 6,477 s each on 16 vCPUs (AMD EPYC, Intel Xeon).", "HSE06 single point in our DFT code, 4 runs (165 atoms): 601 to 777 s each on 16 vCPUs (AMD EPYC)."]}